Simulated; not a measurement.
{"formula": "MgNi15Sn4", "space_group": "P4/mmm", "property": "electric field gradients and quadrupole couplings", "method": {"name": "r²SCAN", "program": "our DFT code", "known_error": "In our tests on 74 crystals, none a known magnet or with a U, 83 quadrupole couplings lay typically 10% from the measured ones, but small ones can be far off, and in four salts with nearly degenerate d orbitals Fe's Mössbauer splittings were mostly 1.6 to 3 times too large."}, "notes": ["The gradients are for atoms at rest. Vzz is the tensor's principal value of largest size. A coupling is the size of eQVzz/h, for the isotope's tabulated quadrupole moment Q (Stone, IAEA, INDC(NDS)-0833, 2021). A site's number counts its element's sites in the structure's order.", "Spin–orbit coupling is left out, which can move the gradients at and beside Sn. In our tests it moved some heavy elements' by next to nothing, and Bi's in Bi₂Se₃ by over half.", "The gradients are those of the magnetic state, whose order, uneven filling of the orbitals or slight distortion can give a site a gradient or an asymmetry that the structure's symmetry forbids. Where it makes a site's atoms differ, the largest is given. An NQR line leaves out the hyperfine field of that order, which would split it.", "The remaining notes are on the crystal's structure and ground state.", "r²SCAN can give a metal moments that are too large, or that the real one lacks, and can choose the wrong order."], "caution": "Some of these results are doubtful; see the notes after them.", "structure": {"cell": {"a": 3.681, "c": 18.296}, "sites": [["Mg", "1a", 0, 0, 0], ["Ni", "1c", 0.5, 0.5, 0], ["Ni", "2e", 0, 0.5, 0.5], ["Ni", "2h", 0.5, 0.5, 0.1985], ["Ni", "2h", 0.5, 0.5, 0.3991], ["Ni", "4i", 0, 0.5, 0.0963], ["Ni", "4i", 0, 0.5, 0.2978], ["Sn", "2g", 0, 0, 0.1962], ["Sn", "2g", 0, 0, 0.3989]], "relaxed_in": "r²SCAN", "starting_structure": "a calculated one from the Alexandria database"}, "values": {"sites": {"Mg": {"Vzz_1e21_V_per_m2": 0.27, "asymmetry": 0.0, "Vzz_axis": "along c", "isotope": "25Mg", "quadrupole_coupling_size_MHz": 1.28, "highest_NQR_line_MHz": 0.383}, "Ni1": {"Vzz_1e21_V_per_m2": 0.8, "asymmetry": 0.0, "isotope": "61Ni", "quadrupole_coupling_size_MHz": 3.14, "highest_NQR_line_MHz": 1.57}, "Ni2": {"Vzz_1e21_V_per_m2": -4.0, "asymmetry": 0.07, "isotope": "61Ni", "quadrupole_coupling_size_MHz": 15.7, "highest_NQR_line_MHz": 7.84}, "Ni3": {"Vzz_1e21_V_per_m2": -3.18, "asymmetry": 0.0, "isotope": "61Ni", "quadrupole_coupling_size_MHz": 12.4, "highest_NQR_line_MHz": 6.22}, "Ni4": {"Vzz_1e21_V_per_m2": -3.94, "asymmetry": 0.0, "isotope": "61Ni", "quadrupole_coupling_size_MHz": 15.4, "highest_NQR_line_MHz": 7.71}, "Ni5": {"Vzz_1e21_V_per_m2": -1.17, "asymmetry": 0.49, "isotope": "61Ni", "quadrupole_coupling_size_MHz": 4.59, "highest_NQR_line_MHz": 2.39}, "Ni6": {"Vzz_1e21_V_per_m2": -3.88, "asymmetry": 0.02, "isotope": "61Ni", "quadrupole_coupling_size_MHz": 15.2, "highest_NQR_line_MHz": 7.61}, "Sn1": {"Vzz_1e21_V_per_m2": 0.46, "asymmetry": 0.0}, "Sn2": {"Vzz_1e21_V_per_m2": 0.14, "asymmetry": 0.0}}}, "ground_state": {"method": "r²SCAN", "program": "our DFT code", "energy_above_hull_meV_per_atom": 26, "magnetic_order": "ferromagnetic", "kind_of_order_is_decided_in_this_method": false}, "notes_on_the_results": {"notes": ["The gradient at Ni1, Ni2, Ni3, Ni4, Ni5 and Ni6 is less sure than the known error says. In our repeats of gradients over 0.3 × 10²¹ V/m² that passed our other checks, our DFT code's and VASP's sizes differed by over a quarter at 17 of 48 sites of Ni and 12 of 44 of Ir, against 4% of all others.", "At Ni1, Ni2, Ni3, Ni4, Ni5, Ni6, Sn1 and Sn2, a coarser mesh of k-points may change the gradient by up to a quarter, or by 0.04 × 10²¹ V/m² where it is small.", "The remaining notes are on the crystal's structure and ground state.", "The magnetic order is undecided, since the lowest states are too close to rank with confidence."]}, "run_times": {"this_property": ["Our DFT code, r²SCAN single point with electric field gradients, 2 runs (20 atoms, spin-polarised): 97 s (392 k-points) and 2.0 min (864 k-points) on 16 vCPUs."]}}